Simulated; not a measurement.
{"formula": "Sr2MgAg3", "space_group": "Cm", "property": "optical response and colour of a metal", "method": {"name": "r²SCAN", "program": "dft", "known_error": "In our tests on 21 metals, its reflectance near 633 nm missed the measured one by 4 percentage points in the median, but by 19 to 28 in copper, TiN and AuAl₂, and in an earlier test by 38 in VN."}, "notes": ["The spectrum is that of independent particles, without local fields or spin–orbit coupling. The free electrons' damping isn't calculated, but taken as 0.1 eV. The transitions between bands are smeared by 0.1 eV, and their lifetimes, which would smooth peaks and dips, are left out.", "A reflectance is a flat surface's at normal incidence, and the colour is that of its mirror reflection in daylight. They and ε are means over polarisations. The film is free-standing and has that mean ε, and the sunlight is AM1.5G. The sphere is far smaller than the wavelength, and a value for a range is a mean over photon energy. The dip is the lowest clear local minimum from 390 to 750 nm, and its place is only rough.", "r²SCAN puts the filled d bands of Ag too high, so any transitions from them begin too low, in a true metal by some tenths of an eV.", "The lowest plasmon is taken as the first energy at which ε₁ rises through zero with an ε₂ under 2, or under 5 if that zero is sharp. The strongest peak of energy loss can lie far higher."], "values": {"unscreened_plasma_energy_of_free_electrons_eV": 4.52, "least_unscreened_plasma_energy_over_polarisations_eV": 3.91, "polarisation_of_plasmon_and_onset": "in the direction in which the crystal conducts best", "lowest_plasmon_eV": 8.0, "interband_onset_eV": null, "reflectance_percent": {"450 nm": 66, "550 nm": 72, "633 nm": 70, "650 nm": 69}, "permittivity_at_633_nm": {"ε1": -13, "ε2": 13}, "dip_in_reflectance": {"wavelength_nm": 720, "reflectance_percent": 67}, "interband_ε2": {"0.5 eV": 62, "0.75 eV": 36, "1 eV": 23, "1.25 eV": 24, "1.5 eV": 18, "2 eV": 12, "3 eV": 4.0, "5 eV": 3.0}, "plasmonic_quality_−ε1/ε2_at_633_nm": 0.97, "colour_CIELAB": {"L*": 87, "a*": -2, "b*": 3, "C*": 4}, "sunlight_absorbed_by_an_opaque_piece_percent": 29, "daylight_through_a_10_nm_film_percent": 38, "width_of_hyperbolic_range_eV": 0.0, "absorption_of_a_small_sphere_in_water_um2_per_um3": {"400 to 700 nm": 31, "700 to 1350 nm": 5.6}, "mean_interband_ε2_from_800_to_2500_nm": 30}, "structure": {"cell": {"a": 11.306, "b": 4.806, "c": 7.89, "beta": 131.73}, "sites": [["Sr", "2a", 0, 0, 0], ["Sr", "2a", 0.1066, 0, 0.6122], ["Mg", "2a", 0.3859, 0, 0.2152], ["Ag", "2a", 0.3931, 0, 0.5931], ["Ag", "2a", 0.7116, 0, 0.4013], ["Ag", "2a", 0.715, 0, 0.0209]], "relaxed_in": "r²SCAN", "starting_structure": "a calculated one from the Alexandria database"}, "ground_state": {"method": "r²SCAN", "program": "dft", "energy_above_hull_meV_per_atom": 34, "magnetic_order": "none"}, "notes_on_the_results": {"notes": ["The free electrons' plasma energy is 4.52 eV (5.2 along b, 4.3 at 15° from c and 3.9 at 27° from a). The plasmon is given for light polarised in the direction in which the crystal conducts best. That polarisation's ε₁ first rises through zero at 4.33 eV, but with an ε₂ of 2.1 that is too damped to count as a plasmon. With such a loss a zero counts only if its width is under a fifth of its energy, and this one's width is 1.81 eV. The lowest zero that is sharp, or has little loss, is the plasmon at 8.00 eV.", "Up to 8 eV, the mean ε₂ of the transitions between bands has a local peak of 3.1 at 5.3 eV. For light polarised in the direction in which the crystal conducts best, the ε₂ of the transitions between bands is already over 1 at 0.3 eV, the lowest energy that is looked at, so no onset is given. A clear window, in which it stays under 1 just above the plasmon, is looked for only where the plasmon lies under 5 eV.", "At 633 nm, depending on the polarisation, the reflectance runs from 65 to 74%, a contrast of 9 points.", "Between 0.5 and 5 eV, a small sphere of it in water absorbs with its most prominent peak at 3.56 eV, where its cross-section for each volume is 156 μm² per μm³ and ε is −3.0 + 2.0i for the polarisation that absorbs most. The sphere's plasmon needs ε₁ near −3.5 and a small ε₂.", "From 5.00 eV to 5.76 eV, ε₁ is negative for one polarisation and positive for another, and that is the widest of several such stretches. But to count as hyperbolic it has to be larger in size than ε₂ in both, and no such range is 0.05 eV wide. Within that stretch it comes nearest at 5.46 eV, where ε is −0.49 + 3.2i along b and 0.49 + 3.2i at 15° from c."]}, "run_times": {"this_property": ["r²SCAN single point with independent-particle optics (6 atoms, 384 k-points, 96-point k-mesh for the optics, 100 bands, k·p interpolation between the k-points): 97 s on 4 vCPUs (AMD EPYC)."]}}